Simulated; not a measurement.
{"title": "On amorphous Al₂O₃ with 7.2 F per nm², SiCl₂(CH₃)₂ hands one Cl to one Al atom, and leaves with one of the surface's halogen atoms", "sort": "barrier of a ligand exchange", "process": "A model of a step in thermal atomic layer etching. Materials and reagents are varied systematically, so this pair needn't be a known or workable etch.", "equation": "F* + SiCl₂(CH₃)₂ → Cl* + SiFCl(CH₃)₂", "notation": "A star marks what is bound to the surface. Each gas is the one written molecule, though some would condense or form dimers, as those of Al and Ga do strongly.", "surface": "amorphous Al₂O₃ with 7.2 F per nm². The reacting atom is one of the top Al atoms, chosen for its bonds to F. It starts with 2 O and 2 F as neighbours, of which 1 F is terminal. Only paths that hand the ligand to that atom were searched.", "series": [{"series": "On fluorides and fluorinated surfaces, SiCl₂(CH₃)₂ hands one Cl to a metal atom, and leaves with one of the surface's halogen atoms", "what_changes": "the surface", "here": "amorphous Al₂O₃ with 7.2 F per nm²"}, {"series": "On surfaces of Al₂O₃ that end in a halide, SiCl₂(CH₃)₂ hands one Cl to a metal atom, and leaves with one of the surface's halogen atoms", "what_changes": "the face or the site", "here": "amorphous Al₂O₃ with 7.2 F per nm²"}, {"series": "On amorphous Al₂O₃ with 7.2 F per nm², a reagent hands one Cl to one Al atom, and leaves with one of the surface's halogen atoms", "what_changes": "the reagent", "here": "SiCl₂(CH₃)₂"}, {"series": "On amorphous Al₂O₃ with 7.2 F per nm², a compound of Si hands one Cl to one Al atom, and leaves with one of the surface's halogen atoms", "what_changes": "the ligands that stay", "here": "SiCl₂(CH₃)₂"}], "method": {"slab": "The slab was cut from a glass that the learned potential PET-MAD-S 1.6 quenched from the melt, and that r²SCAN+rVV10 relaxed to zero stress. Its lower part is held, and carries three split water molecules. That potential placed the water, and annealed the slab, and r²SCAN+rVV10 then chose among several forms. The top's F atoms took the places of the hydroxyls from four split water molecules. A search with that potential then led to a lower form of its top, which DFT confirmed and relaxed. For this record DFT relaxed all but the 52 held atoms of the slab's 103 (Al₃₆H₆O₅₃F₈), in a periodic cell of 10.36 by 10.70 Å at 90° (1.11 nm²) that is 27.5 Å high.", "dft": "Plane-wave PAW DFT, with a cutoff of 570 eV (around which the plane waves fade out), the Γ point alone, Gaussian smearing of 0.02 eV and a dipole correction. Each gas is one molecule in a box, at the same cutoff. Structures were converged on r²SCAN+rVV10's own forces, to 0.03 eV/Å unless a doubt says otherwise, by our optimiser, in which a learned potential only chooses the next point. Each energy is then a single point with a search for lower electronic states, magnetic ones included. The values in HSE06-D3(BJ), rev-vdW-DF2, RPBE and ωB97M-V are such single points on r²SCAN+rVV10's structures, and not those methods' own minima or saddles. RPBE has no dispersion term, so can put a state that dispersion binds, as it does a large adsorbed molecule, far too high.", "search": "Paths were searched with the potential PET-MAD (PET-MAD-S 1.6, learned from r²SCAN without spin), with D3(BJ) added. From 26 choices of reacting atoms it relaxed 224 poses with the bonds half made, tried to climb from 35 of them to saddles, and drove the bonds from 20 other starts, and found 23 paths, repeats included. The choices were of these sorts: Si goes to a terminal F of the same Al atom; Si goes to a terminal F that isn't bonded to that Al atom; Si goes to a bridging F of the same Al atom; Si goes to a bridging F that isn't bonded to that Al atom. 3 of the lowest paths were then tried in DFT. The record gives one that runs downhill from the gas if there is one, and otherwise the lowest, preferring those without side reactions. Each saddle has a negative curvature in DFT, and was followed down on both sides. A lower path, or another reaction altogether, may exist. Any barrier between the gas and the path's start wasn't searched for in DFT. Where a path's products lie above its saddle, it was ranked mostly by their energy in the potential. The potential also searched for deeper bound states, from about 30 starts in which the ligand had already passed.", "zero_point_terms": "They are harmonic, from the vibrations of 16 atoms at and around the reacting bonds, with all the others held.", "warnings": "The optimiser's points go through the program's interface for dynamics, which can warn of a trajectory's energy whenever the search jumps to an unrelated structure. A real change of electronic state at a given structure shows against its single point, and is then listed as a doubt."}, "known_errors": ["This sort missed our check against the temperatures at which chlorosilanes begin to exchange Cl for F on fluoride powders, which tests only an order. Over 14 cases, the path's highest point over the free reagent in r²SCAN+rVV10 put 16 of 22 like pairs (73%) in the measured order, where the mark was 75% and chance gives 50%. No other reagent or sort of surface was tested. Si(CH₃)₄, which doesn't react, lay above SiCl₄ on 5 of the 5 fluorides that have both values, where the mark was 5 of 6. No single step's measured barrier was found.", "A search with twice the effort and another seed led DFT to a highest saddle or a product over 0.1 eV lower in 8 of 28 repeated cases (by up to 1.19 eV), and to another sort of outcome in 3. On bare oxides alone, it found a lower one in 4 of 7. A finer k-mesh changed 14 cases' energies by 0.003 eV on average (0.4% of their mean size), and by at most 0.01.", "Molecules and crystals passed our check of the changes between like cases, against measured or tabulated enthalpies, which include the vibrations that these energies lack. r²SCAN+rVV10's mean errors, with their shares of the enthalpies' mean size, were 0.17 eV (5%) for 19 sublimations of halides, 0.10 eV (9%) for 13 gaseous dimers and adducts, 0.31 eV (33%) for 9 gas reactions that each exchange two to four F for Cl (half of it from InF₃ alone) and 0.33 eV (35%) for 4 reactions that form gaseous acetylacetonates. In the first two groups its values mostly lie above the enthalpies. On r²SCAN+rVV10's structures the four shares were 4, 8, 50 and 52% in HSE06-D3(BJ); 11, 10, 39 and 46% in rev-vdW-DF2; 43, 42, 41 and 53% in RPBE; 4, 5, 35 and 24% in ωB97M-V.", "Energies are electronic ones, extrapolated to no smearing, with no zero-point, thermal or entropy terms and no spin–orbit coupling. They hold for this slab and coverage, and the slab's size wasn't varied for this case."], "doubts": ["This is one patch of 1.1 nm² of one glass, whose sites differ from each other and from other patches'.", "Some of these results are doubtful; see the notes after them."], "reacting_bonds": {"site_and_mechanism": "Si goes to a terminal F of the same Al atom", "bonds_to_form": ["Cl106–Al84", "Si104–F101"], "bonds_to_break": ["Si104–Cl106"], "bonds_free_to_break_or_stay": ["F101–Al84"]}, "outcome": "One saddle was found on the path. Off this path, a larger rise is the leaving molecule's desorption (with any later settling of the surface), after the exchange, from the most strongly bound state that a separate search found.", "values": [{"quantity": "barrier", "definition": "The energy of the saddle less that of the adsorbed complex. The path itself starts 0.28 eV above the latter, and no barrier between those two was calculated.", "eV": {"r²SCAN+rVV10": 0.77, "HSE06-D3(BJ)": 0.86, "rev-vdW-DF2": 0.8, "RPBE": 0.93, "ωB97M-V": 0.81}, "agreement": "The slab's 4 methods with dispersion span 0.09 eV, or 12% of r²SCAN+rVV10's value.", "zero_point_term_to_add_eV": {"r²SCAN+rVV10": 0.0}}, {"quantity": "saddle's energy from the gas", "definition": "The energy of the saddle less that of the reactants apart. It's negative where the saddle lies below the gas's level.", "eV": {"r²SCAN+rVV10": 0.01, "HSE06-D3(BJ)": -0.01, "rev-vdW-DF2": 0.1, "RPBE": 0.85, "ωB97M-V": 0.02}, "agreement": "The slab's 4 methods with dispersion lie on both sides of zero, and span 0.11 eV.", "zero_point_term_to_add_eV": {"r²SCAN+rVV10": 0.03}}, {"quantity": "reverse barrier", "definition": "The energy of the saddle less that of the path's end.", "eV": {"r²SCAN+rVV10": 0.92, "HSE06-D3(BJ)": 0.97, "rev-vdW-DF2": 0.86, "RPBE": 0.84, "ωB97M-V": 0.97}, "agreement": "The slab's 4 methods with dispersion span 0.11 eV, or 12% of r²SCAN+rVV10's value.", "zero_point_term_to_add_eV": {"r²SCAN+rVV10": 0.0}}, {"quantity": "adsorption energy", "definition": "The energy of the adsorbed complex less that of the reactants apart. It's negative where the gas binds, before it reacts. Only places near the reacting sites were searched.", "eV": {"r²SCAN+rVV10": -0.76, "HSE06-D3(BJ)": -0.87, "rev-vdW-DF2": -0.7, "RPBE": -0.08, "ωB97M-V": -0.78}, "agreement": "The slab's 4 methods with dispersion agree on the sign, and span 0.17 eV, or 22% of r²SCAN+rVV10's value. RPBE, without dispersion, has the same sign as r²SCAN+rVV10.", "zero_point_term_to_add_eV": {"r²SCAN+rVV10": 0.03}}, {"quantity": "reaction energy", "definition": "The energy of the products apart less that of the reactants apart. It's negative where the step releases energy. The surface after was relaxed from this path's end, and may not be in its lowest form.", "eV": {"r²SCAN+rVV10": -0.24, "HSE06-D3(BJ)": -0.25, "rev-vdW-DF2": -0.18, "RPBE": -0.12, "ωB97M-V": -0.25}, "agreement": "The slab's 4 methods with dispersion agree on the sign, and span 0.07 eV, or 29% of r²SCAN+rVV10's value. RPBE, without dispersion, has the same sign as r²SCAN+rVV10.", "zero_point_term_to_add_eV": {"r²SCAN+rVV10": 0.0}}, {"quantity": "reaction energy before anything leaves", "definition": "The energy of the path's end less that of the reactants apart.", "eV": {"r²SCAN+rVV10": -0.92, "HSE06-D3(BJ)": -0.97, "rev-vdW-DF2": -0.75, "RPBE": 0.01, "ωB97M-V": -0.95}, "agreement": "The slab's 4 methods with dispersion agree on the sign, and span 0.22 eV, or 24% of r²SCAN+rVV10's value.", "zero_point_term_to_add_eV": {"r²SCAN+rVV10": 0.03}}, {"quantity": "desorption energy of what leaves", "definition": "The energy of the products apart less that of the path's end. It includes the surface's relaxation afterwards, and no barrier to it was searched for.", "eV": {"r²SCAN+rVV10": 0.68, "HSE06-D3(BJ)": 0.73, "rev-vdW-DF2": 0.57, "RPBE": -0.13, "ωB97M-V": 0.7}, "agreement": "The slab's 4 methods with dispersion agree on the sign, and span 0.16 eV, or 24% of r²SCAN+rVV10's value. RPBE, without dispersion, has the opposite sign to r²SCAN+rVV10.", "zero_point_term_to_add_eV": {"r²SCAN+rVV10": -0.03}}, {"quantity": "energy of the deepest bound state that a separate search found", "definition": "From the reactants apart. The potential proposed it, and DFT relaxed it. The way into it wasn't calculated. In it the exchange is done, and the molecule that is to leave is still adsorbed. It has the bonds Al84–Cl105 2.10, Al89–F101 1.92, F101–Si104 1.67, Si104–Cl106 2.03, Si104–C107 1.83 and Si104–C111 1.83 Å.", "eV": {"r²SCAN+rVV10": -1.26, "HSE06-D3(BJ)": -1.33, "rev-vdW-DF2": -1.1, "RPBE": -0.42, "ωB97M-V": -1.29}, "agreement": "The slab's 4 methods with dispersion agree on the sign, and span 0.23 eV, or 18% of r²SCAN+rVV10's value. RPBE, without dispersion, has the same sign as r²SCAN+rVV10."}, {"quantity": "rise from that state", "definition": "The energy of the leaving gas and the surface after the step, less that state's. It is the leaving molecule's desorption (with any later settling of the surface), after the exchange, from the most strongly bound state that a separate search found. It matters only if the molecule reaches that state. The other values count from the path's own states.", "eV": {"r²SCAN+rVV10": 1.02, "HSE06-D3(BJ)": 1.09, "rev-vdW-DF2": 0.92, "RPBE": 0.3, "ωB97M-V": 1.04}, "agreement": "The slab's 4 methods with dispersion span 0.17 eV, or 17% of r²SCAN+rVV10's value."}], "rate_constants": {"about": "log₁₀ of rates in s⁻¹ over one saddle at one site, by harmonic transition-state theory. Each takes its method's energies, and r²SCAN+rVV10's quantum vibrations of the atoms that the zero-point terms cover, with those under 50 cm⁻¹ raised to that. The spread is that of the methods with dispersion. It isn't the whole error, since tunnelling, other paths, anharmonic motion and the other atoms' entropy are left out. None is given where a barrier is too low for the theory, or from a molecule that the method binds by under 3kT. They haven't been checked against measurements, and aren't rates of growth or etching.", "tables": [{"of": "From the gas over the saddle. It's for a free site and an ideal gas at 1 Torr, and holds while adsorbed molecules mostly desorb again. None is given where they would mostly fill the site.", "rates": [{"celsius": 150, "log10_per_second": {"r²SCAN+rVV10": -1.1, "HSE06-D3(BJ)": -0.9, "rev-vdW-DF2": -2.2, "RPBE": -11.1, "ωB97M-V": -1.3}, "spread_in_decades": 1.3}, {"celsius": 250, "log10_per_second": {"r²SCAN+rVV10": -0.9, "HSE06-D3(BJ)": -0.8, "rev-vdW-DF2": -1.8, "RPBE": -9.0, "ωB97M-V": -1.0}, "spread_in_decades": 1.0}, {"celsius": 350, "log10_per_second": {"r²SCAN+rVV10": -0.7, "HSE06-D3(BJ)": -0.6, "rev-vdW-DF2": -1.5, "RPBE": -7.6, "ωB97M-V": -0.9}, "spread_in_decades": 0.9}]}, {"of": "From the adsorbed complex over the saddle. The molecule can desorb instead, so this doesn't rank gases by how readily they react.", "rates": [{"celsius": 150, "log10_per_second": {"r²SCAN+rVV10": 2.7, "HSE06-D3(BJ)": 1.6, "rev-vdW-DF2": 2.4, "RPBE": null, "ωB97M-V": 2.3}, "spread_in_decades": 1.1}, {"celsius": 250, "log10_per_second": {"r²SCAN+rVV10": 4.5, "HSE06-D3(BJ)": 3.5, "rev-vdW-DF2": 4.2, "RPBE": null, "ωB97M-V": 4.1}, "spread_in_decades": 1.0}, {"celsius": 350, "log10_per_second": {"r²SCAN+rVV10": 5.6, "HSE06-D3(BJ)": 4.9, "rev-vdW-DF2": 5.4, "RPBE": null, "ωB97M-V": 5.3}, "spread_in_decades": 0.7}]}, {"of": "Backwards from the path's end over the saddle. The molecule can desorb instead, so this doesn't rank gases by how readily they react.", "rates": [{"celsius": 150, "log10_per_second": {"r²SCAN+rVV10": 0.8, "HSE06-D3(BJ)": 0.3, "rev-vdW-DF2": 1.6, "RPBE": null, "ωB97M-V": 0.3}, "spread_in_decades": 1.3}, {"celsius": 250, "log10_per_second": {"r²SCAN+rVV10": 2.9, "HSE06-D3(BJ)": 2.5, "rev-vdW-DF2": 3.6, "RPBE": null, "ωB97M-V": 2.4}, "spread_in_decades": 1.2}, {"celsius": 350, "log10_per_second": {"r²SCAN+rVV10": 4.3, "HSE06-D3(BJ)": 4.0, "rev-vdW-DF2": 4.9, "RPBE": null, "ωB97M-V": 3.9}, "spread_in_decades": 1.0}]}]}, "states": {"about": "All of these are r²SCAN+rVV10's, unless a key names another method. An atom's number is its place in the cell, and a bonded neighbour is any atom within about 1.3 times the sum of the covalent radii, which at a saddle can be a mere contact. Energies count from the surface before the step, with any arriving gas far away. An imaginary wavenumber is from DFT's curvature along a direction that the optimiser's model gave, so its size is a lower limit. A slab's gap and edges are those of the whole thin slab at its k-points, surface states and underside included, so they aren't the material's own. Where a molecule has no bound empty level, its LUMO is a state of its box. The dipole is the whole cell's, and is positive where its positive end is on top.", "in_order": [{"state": "the surface before the step", "is": "a minimum", "lengths_Å": {"F101–Al84": 1.64}, "bonded_neighbours_Å": {"Al84": "F101 1.64, F100 1.75, O86 1.78, O87 1.80", "F101": "Al84 1.64"}, "bader_charges_e": {"Al84": 2.6, "F101": -0.87}, "gap_eV": {"r²SCAN+rVV10": 4.63, "HSE06-D3(BJ)": 5.66}, "band_edges_from_the_vacuum_eV": {"r²SCAN+rVV10": {"highest_filled": -8.27, "lowest_empty": -3.63}, "HSE06-D3(BJ)": {"highest_filled": -9.13, "lowest_empty": -3.47}}, "dipole_e_Å": -1.2}, {"state": "the arriving gas", "is": "a molecule of SiC₂H₆Cl₂", "lengths_Å": {"Si104–Cl106": 2.06}, "bonded_neighbours_Å": {"Si104": "C107 1.85, C111 1.85, Cl105 2.06, Cl106 2.06", "Cl106": "Si104 2.06"}, "bader_charges_e": {"Si104": 2.97, "Cl106": -0.79}, "homo_lumo_gap_eV": {"r²SCAN+rVV10": 7.34, "HSE06-D3(BJ)": 7.61}}, {"state": "the adsorbed complex", "is": "a minimum off the path, the lowest that was found with the gas whole, which may lie at another site", "energy_eV": -0.76, "lengths_Å": {"Si104–Cl106": 2.15, "Cl106–Al89": 2.5, "Cl106–F71": 2.9}, "bonded_neighbours_Å": {"F71": "Al88 1.79, Al89 1.84", "Al89": "O90 1.83, O81 1.85, O78 1.87, O56 2.02, F71 1.84, Cl106 2.50", "Si104": "C111 1.83, C107 1.84, Cl105 2.05, Cl106 2.15", "Cl106": "Si104 2.15, Al89 2.50"}, "bader_charges_e": {"F71": -0.91, "Al89": 2.6, "Si104": 2.94, "Cl106": -0.8, "sum over the atoms from the gas": 0.05}, "gap_eV": {"r²SCAN+rVV10": 4.64, "HSE06-D3(BJ)": 5.68}, "dipole_e_Å": -0.94, "other_bonds_since_the_reactants": "Al89–Cl106 formed, and Al63–F100 parted"}, {"state": "the path's start", "is": "a minimum", "energy_eV": -0.49, "lengths_Å": {"Cl106–Al84": 3.16, "Si104–F101": 3.34, "Si104–Cl106": 2.08, "F101–Al84": 1.65}}, {"state": "the saddle", "is": "a saddle", "energy_eV": 0.01, "lengths_Å": {"Cl106–Al84": 2.34, "Si104–F101": 2.12, "Si104–Cl106": 2.24, "F101–Al84": 1.76}, "angles_deg": {"Si104–Cl106–Al84": 92, "F101–Al84–Cl106": 78, "Cl106–Si104–F101": 74, "Al84–F101–Si104": 115}, "imaginary_wavenumber_per_cm": 87, "bonded_neighbours_Å": {"Al84": "F101 1.76, F100 1.78, O87 1.81, O86 1.82, Cl106 2.34", "F101": "Al84 1.76, Si104 2.12", "Si104": "C107 1.85, C111 1.86, Cl105 2.09, Cl106 2.24, F101 2.12", "Cl106": "Si104 2.24, Al84 2.34"}, "bader_charges_e": {"Al84": 2.6, "F101": -0.89, "Si104": 2.94, "Cl106": -0.79}, "gap_eV": {"r²SCAN+rVV10": 4.63, "HSE06-D3(BJ)": 5.67}, "dipole_e_Å": -0.62, "other_bonds_since_the_reactants": "Al75–F100 formed, and Al63–F100 parted"}, {"state": "the path's end", "is": "a minimum", "energy_eV": -0.92, "lengths_Å": {"Cl106–Al84": 2.14, "Si104–F101": 1.61, "Si104–Cl106": 3.31, "F101–Al84": 2.43}, "bonded_neighbours_Å": {"Al84": "F100 1.68, O86 1.80, O87 1.82, Cl106 2.14", "F101": "Si104 1.61", "Si104": "F101 1.61, C111 1.83, C107 1.83, Cl105 2.13", "Cl106": "Al84 2.14"}, "bader_charges_e": {"Al84": 2.58, "F101": -0.9, "Si104": 3.05, "Cl106": -0.82}, "gap_eV": {"r²SCAN+rVV10": 4.64, "HSE06-D3(BJ)": 5.67}, "dipole_e_Å": -0.62, "other_bonds_since_the_reactants": "Al89–Cl105 formed, and Al63–F100 parted"}, {"state": "the surface after the step", "is": "a minimum", "lengths_Å": {"Cl106–Al84": 2.08}, "bonded_neighbours_Å": {"Al84": "F100 1.75, O86 1.78, O87 1.80, Cl106 2.08", "Cl106": "Al84 2.08"}, "bader_charges_e": {"Al84": 2.56, "Cl106": -0.82}, "gap_eV": {"r²SCAN+rVV10": 4.64, "HSE06-D3(BJ)": 5.67}, "band_edges_from_the_vacuum_eV": {"r²SCAN+rVV10": {"highest_filled": -8.23, "lowest_empty": -3.6}, "HSE06-D3(BJ)": {"highest_filled": -9.09, "lowest_empty": -3.42}}, "dipole_e_Å": -1.18}, {"state": "the leaving gas", "is": "a molecule of SiC₂H₆ClF", "lengths_Å": {"Si104–F101": 1.6}, "bonded_neighbours_Å": {"F101": "Si104 1.60", "Si104": "F101 1.60, C111 1.84, C107 1.84, Cl105 2.06"}, "bader_charges_e": {"F101": -0.87, "Si104": 3.08}, "homo_lumo_gap_eV": {"r²SCAN+rVV10": 7.42, "HSE06-D3(BJ)": 7.71}}]}, "structures": {"about": "Positions in Å of the reacting groups and the atoms that hold them, with the vacuum along +z. The minima and saddles are r²SCAN+rVV10's. The slab is periodic in its plane, so two bonded atoms may be printed a cell apart.", "the path's start": "Al84 7.91 0.14 15.73; O86 7.72 1.90 15.77; O87 6.61 -0.65 14.77; Al89 7.78 -4.91 15.09; F100 9.43 0.30 14.86; F101 8.33 -0.71 17.08; Si104 5.62 -1.24 18.95; Cl105 6.00 -2.94 17.84; Cl106 5.45 0.40 17.70; C107 7.04 -0.95 20.09; H108 7.95 -0.83 19.52; H109 6.87 -0.05 20.68; H110 7.16 -1.80 20.77; C111 3.97 -1.46 19.75; H112 3.21 -1.63 18.99; H113 3.98 -2.32 20.42; H114 3.70 -0.57 20.32", "the saddle": "Al84 7.71 0.04 15.99; O86 7.52 1.83 15.70; O87 6.53 -0.64 14.79; Al89 7.80 -4.94 15.15; F100 9.44 0.46 15.88; F101 8.11 -1.56 16.63; Si104 7.64 -1.87 18.67; Cl105 6.84 -3.66 17.95; Cl106 6.71 0.10 18.11; C107 9.47 -1.79 18.86; H108 9.96 -2.46 18.15; H109 9.83 -0.78 18.66; H110 9.76 -2.07 19.88; C111 6.84 -1.84 20.36; H112 5.75 -1.84 20.30; H113 7.15 -2.73 20.91; H114 7.16 -0.96 20.91", "the path's end": "Al84 7.47 0.17 16.17; O86 7.64 1.88 15.65; O87 6.51 -0.64 14.85; Al89 7.80 -4.92 15.24; F100 9.13 -0.11 16.15; F101 7.52 -2.13 16.97; Si104 6.99 -2.87 18.30; Cl105 7.29 -4.90 17.75; Cl106 6.42 0.38 18.02; C107 8.14 -2.51 19.68; H108 9.17 -2.69 19.37; H109 8.04 -1.46 19.97; H110 7.91 -3.13 20.55; C111 5.18 -2.72 18.55; H112 4.67 -2.62 17.59; H113 4.80 -3.61 19.06; H114 4.94 -1.84 19.15", "the deeper bound state": "Al84 7.76 0.12 15.90; O86 7.60 1.89 15.75; O87 6.58 -0.64 14.78; Al89 7.72 5.79 15.30; F100 9.42 0.23 15.44; F101 7.32 5.98 17.18; Si104 6.35 5.57 18.47; Cl105 7.55 -0.77 17.79; Cl106 7.24 6.53 20.02; C107 6.49 3.75 18.63; H108 5.97 3.41 19.53; H109 6.04 3.25 17.77; H110 7.53 3.44 18.71; C111 4.71 6.29 18.08; H112 4.07 6.27 18.97; H113 4.80 7.33 17.76; H114 4.20 5.72 17.30"}, "notes_on_the_results": {"doubts": ["In the adsorbed complex, from which the barrier counts, the gas is bonded to Al89 and not to the reacting site. It binds there by 0.76 eV in r²SCAN+rVV10, so much of that value may be its release, and not the reaction's own barrier."]}, "run_times": ["search for a molecule's low forms with the learned potential OrbMol-v2, 2 runs (11 atoms): 19 s each on 8 vCPUs (AMD EPYC).", "search for the step's paths with the learned potential PET-MAD and D3(BJ) (114 atoms): 4,187 s on 16 vCPUs (AMD EPYC).", "r²SCAN+rVV10 relaxation, with the learned potential PET-MAD choosing the steps, 13 runs (103 to 114 atoms): 36 to 88 s each on 16 vCPUs (AMD EPYC, Intel Xeon).", "r²SCAN+rVV10 single point, with a search for lower electronic states, 16 runs (103 to 114 atoms): 37 to 168 s each on 16 vCPUs (AMD EPYC, Intel Xeon).", "r²SCAN+rVV10 relaxation of a molecule in the DFT code, with the learned potential PET-MAD choosing the steps, 3 runs (11 atoms): 19 to 48 s each on 8 vCPUs (AMD EPYC).", "r²SCAN+rVV10 single point of a molecule in the DFT code, with a search for lower electronic states, 5 runs (11 atoms): 28 to 46 s each on 8 vCPUs (AMD EPYC, Intel Xeon).", "r²SCAN+rVV10 search for saddles and their ends in the DFT code, with the learned potential PET-MAD choosing the steps (114 atoms): 919 s on 16 vCPUs (AMD EPYC).", "rev-vdW-DF2 single point of a molecule in the DFT code, with a search for lower electronic states, 4 runs (11 atoms): 21 to 32 s each on 8 vCPUs (AMD EPYC).", "RPBE single point of a molecule in the DFT code, with a search for lower electronic states, 4 runs (11 atoms): 14 to 20 s each on 8 vCPUs (AMD EPYC, Intel Xeon).", "HSE06-D3(BJ) single point of a molecule in the DFT code, with a search for lower electronic states, 4 runs (11 atoms): 32 to 34 s each on 8 vCPUs (AMD EPYC).", "ωB97M-V single point of a molecule in the DFT code, with a search for lower electronic states, 2 runs (11 atoms): 72 to 112 s each on 8 vCPUs (AMD EPYC).", "rev-vdW-DF2 single point, with a search for lower electronic states, 4 runs (103 to 114 atoms): 38 to 57 s each on 16 vCPUs (AMD EPYC).", "RPBE single point, with a search for lower electronic states, 4 runs (103 to 114 atoms): 21 to 43 s each on 16 vCPUs (AMD EPYC, Intel Xeon).", "HSE06-D3(BJ) single point, with a search for lower electronic states, 3 runs (103 atoms): 11 to 14 s each on one H200.", "ωB97M-V single point, with a search for lower electronic states, 3 runs (103 atoms): 21 to 22 s each on one H200.", "rev-vdW-DF2 single points on 4 structures in the DFT code, with a search for lower electronic states (114 atoms): 206 s on 16 vCPUs (Intel Xeon).", "RPBE single points on 4 structures in the DFT code, with a search for lower electronic states (114 atoms): 130 s on 16 vCPUs (AMD EPYC).", "HSE06-D3(BJ) single points on 4 structures in the DFT code, with a search for lower electronic states (114 atoms): 56 s on one H200.", "ωB97M-V single points on 4 structures in the DFT code, with a search for lower electronic states (114 atoms): 86 s on one H200.", "r²SCAN+rVV10 force constants by finite differences in the DFT code, 5 runs (103 to 114 atoms): 271 to 1,433 s each on 16 vCPUs (AMD EPYC, Intel Xeon).", "r²SCAN+rVV10 force constants by finite differences in the DFT code, 2 runs (11 atoms): 260 to 339 s each on 8 vCPUs (AMD EPYC).", "search for bound states with the learned potential PET-MAD and D3(BJ) (114 atoms): 391 s on 16 vCPUs (AMD EPYC).", "HSE06-D3(BJ) single point, with a search for lower electronic states (114 atoms): 22 s on one H100.", "ωB97M-V single point, with a search for lower electronic states (114 atoms): 30 s on one H100.", "search for low forms with the learned potential PET-MAD and D3(BJ) (103 atoms): 1,075 s on 16 vCPUs (AMD EPYC).", "r²SCAN+rVV10 relaxation of a molecule in the DFT code, with the learned potential OrbMol-v2 choosing the steps, 2 runs (11 atoms): 19 to 20 s each on 16 vCPUs (AMD EPYC).", "a run of the DFT code that needed more memory, 2 runs (11 atoms): 52 to 53 s each on 8 vCPUs (AMD EPYC).", "ωB97M-V single point of a molecule in the DFT code, with a search for lower electronic states, 2 runs (11 atoms): 19 to 21 s each on one H200."]}